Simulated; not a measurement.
{"formula": "La2Ag2O2TeSe", "space_group": "P4mm", "property": "second-order optical susceptibility", "method": {"name": "r²SCAN perturbation theory to third order, for the electrons at low frequency with the ions held", "program": "The DFT code, with our own scripts for the figures over directions", "known_error": "In our tests on 17 crystals with gaps over 1.5 eV in r²SCAN, a main entry was typically 15% from the one measured with infrared light and at worst 3 times it, in NaNO₂, and small entries were far rougher."}, "notes": ["The response has local fields but no excitons, and keeps r²SCAN's own gap, which is about 1.6 eV on its k-mesh, though a mesh can miss the band edges.", "d is half of χ⁽²⁾, in Voigt's notation with x, y and z along a, b and c. Symmetry, and Kleinman's at low frequency, gives the entries that aren't listed, and all change sign in the inverted crystal.", "A powder's d is Kurtz and Perry's root mean square over orientations, which ignores phase matching. The largest d is a size, without its sign.", "Miller's ratio is the powder's d over the cube of the mean linear susceptibility.", "The values leave out spin–orbit coupling.", "The remaining notes are on the crystal's structure and ground state.", "r²SCAN puts Cu's and Ag's filled d levels too high, so such a compound's gap is typically 0.6 to 1.1 eV too narrow, and can close.", "With spin–orbit coupling a gap in r²SCAN is usually too narrow, so it needn't be nearer the real one than the gap without."], "structure": {"cell": {"a": 4.183, "c": 9.701}, "sites": [["Ag", "2c", 0.5, 0, 0], ["La", "1a", 0, 0, 0.3555], ["La", "1b", 0.5, 0.5, 0.5995], ["O", "2c", 0.5, 0, 0.4788], ["Te", "1a", 0, 0, 0.7943], ["Se", "1b", 0.5, 0.5, 0.1888]], "relaxed_in": "r²SCAN", "starting_structure": "a calculated one from the Open Quantum Materials Database"}, "values": {"powder_d_pm_per_V": 4.91, "largest_d_with_pump_and_harmonic_polarised_alike_pm_per_V": 5.58, "light_polarised_for_that_d": "at θ = 58° from z, at any φ", "d_pm_per_V": {"d31": 5.22, "d33": -2.62}, "refractive_indices_for_light_polarised": {"across c": 2.692, "along c": 2.62}, "miller_ratio_pm_per_V": 0.021}, "ground_state": {"method": "r²SCAN", "program": "dft", "energy_above_hull_meV_per_atom": 3, "magnetic_order": "none"}, "run_times": {"this_property": ["r²SCAN DFPT Raman tensors and χ⁽²⁾ with their ground state (8 atoms, 108 k-points, 324-point k-mesh for the density and further k-points of its own for the field's response): 5.1 min on 16 vCPUs (AMD EPYC)."]}}